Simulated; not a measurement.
{"formula": "CsVF4", "space_group": "P2/c", "property": "lattice thermal conductivity", "of": {"temperature_K": 600}, "method": {"name": "the phonons' Boltzmann equation with three-phonon, four-phonon and isotope scattering but none by spins, and wave-like tunnelling between branches, on forces from r²SCAN+U", "program": "The DFT code, phono3py 4.13 and FourPhonon 1.3, with our own scripts for the force constants", "known_error": "In our tests near 300 K, some in PBEsol, crystals that were too anharmonic for this method or had imaginary modes came out at 0.3 to 4 times the measured value."}, "notes": ["The crystal is taken as perfectly ordered, and any mixing of its elements on one kind of site, as in a solid solution, would usually lower the conductivity, and greatly if their masses differ widely.", "The forces are those of the antiferromagnetic state that was calculated, at 0 K. Heat that the spins carry is left out, and so is their scattering of phonons. That scattering would lower the lattice's part, above all where the spins are disordered. In our test at 300 K, MnF₂, MnO and MnTe, and NiO and Fe₂O₃ with a U, came out at 0.7 to 1.4 times their measured conductivities, but Cr₂O₃ at 3.4 times.", "An element's sites are numbered in the order in which the structure lists them.", "Wavevectors q are in the reciprocal axes of the conventional cell.", "The remaining notes are on the crystal's structure and ground state.", "In our tests on five chlorides and bromides, the gap in r²SCAN with a U was up to 1.5 eV too narrow. We have tested no fluoride, whose gap may be several eV too narrow.", "r²SCAN+U can choose the wrong magnetic order, or give one to a crystal that really has none.", "With a U, an order of the d orbitals can distort a crystal far more than it really does."], "caution": "Some of these results are doubtful; see the notes after them.", "values": {"conductivity_W_per_m_K": null}, "structure": {"cell": {"a": 7.757, "b": 6.568, "c": 10.971, "beta": 134.73}, "sites": [["Cs", "2e", 0, 0.4513, 0.25], ["Cs", "2f", 0.5, 0.5194, 0.25], ["V", "2a", 0, 0, 0], ["V", "2d", 0.5, 0, 0], ["F", "4g", 0.014, 0.2845, 0.9848], ["F", "4g", 0.2066, 0.0284, 0.2451], ["F", "4g", 0.2952, 0.0439, 0.5402], ["F", "4g", 0.4552, 0.2841, 0.987]], "relaxed_in": "r²SCAN+U (U = 1 eV on V)", "starting_structure": "a calculated one from the Materials Project"}, "ground_state": {"method": "r²SCAN+U", "program": "dft", "energy_above_hull_meV_per_atom": 0, "magnetic_order": "antiferromagnetic", "kind_of_order_is_decided_in_this_method": false}, "notes_on_the_results": {"notes": ["The conductivity isn't settled, since in displacements as large as thermal motion's at 600 K the cubic forces are 31.0% of the harmonic ones, and we trust force constants of the lattice at rest only up to 30%. The fitted force constants give no imaginary phonon.", "Its phonons' widths are on average 11.3% of their frequencies, where we trust this perturbation theory only up to 8%. The solution itself came to 0.96 W/(m K), as a mean over directions. That and the figures below may be far off, and count as no values. In our tests, crystals that were too anharmonic mostly came out at 0.4 to 0.9 times their measured conductivities, but CuI at 4 times. The force constants were fitted to the forces in 36 randomly displaced supercells, with Born charges found by perturbation theory with PBEsol+U, on the crystal as relaxed in that, with a U of 2.4 eV on V.", "By direction, the solution came to 1.12 W/(m K) along a, 0.55 along b and 1.20 along c, and its principal values are 0.55, 1.12 and 1.23. The lowest lies along b.", "The heat capacity is 2.40 MJ/(m³ K). In displacements as large as classical thermal motion's, the cubic forces are 31% of the harmonic ones. The strongest bonds set that figure, which says little of a loosely held atom. Over all the modes, most of which carry little heat, the phonons' widths are on average 11.3% of their frequencies. Four-phonon collisions make 27% of the scattering of those that carry the heat.", "Half of the heat is carried by phonons below 154 cm⁻¹, and nine tenths below 399, in a spectrum that reaches 654. Half is carried by free paths of over 0.77 nm, in modes that hold 9.1% of the heat capacity. Half is carried by phonons that are faster than 2.0 km/s, and half by those that live longer than 0.31 ps. These medians follow whichever modes still carry the heat, so more scattering can raise them. Those figures are of the mean over directions. In the worst one, half of the heat is carried by modes that hold 1.3% of the heat capacity, and the carriers' velocities have a median component that way of 1.4 km/s, and their lifetimes a median of 0.79 ps. In the best, those are 3.9%, 1.7 km/s and 0.31 ps.", "By frequency, in steps of 100 cm⁻¹ from zero, the shares of the heat are 41, 13, 18, 18, 3 and 4%, with 2% above 600. By branch, counted from the lowest at each wavevector, the first 6 carry 9, 9, 3, 3, 2 and 2%, and the other 66 together 72%.", "These are the 8 modes with the largest shares of the heat on this mesh of 245 wavevectors, each with its number of equivalent wavevectors, its frequency, speed and lifetime, and their joint share: branch 2 at q = (1/7, 0, −1/5), ×2, 18 cm⁻¹, 3.3 km/s, 9.1 ps, 2.8%; branch 2 at q = (0, 0, 1/5), ×2, 19 cm⁻¹, 2.1 km/s, 8.7 ps, 1.3%; branch 1 at q = (1/7, 0, −1/5), ×2, 14 cm⁻¹, 2.1 km/s, 8.4 ps, 1.1%; branch 2 at q = (0, 1/7, 1/5), ×4, 28 cm⁻¹, 2.2 km/s, 3.7 ps, 1.0%; branch 2 at q = (0, 1/7, 0), ×2, 16 cm⁻¹, 2.1 km/s, 6.5 ps, 0.9%; branch 1 at q = (0, 1/7, 1/5), ×4, 24 cm⁻¹, 2.0 km/s, 4.0 ps, 0.9%; branch 1 at q = (1/7, 1/7, −1/5), ×4, 22 cm⁻¹, 2.1 km/s, 3.4 ps, 0.8%; branch 1 at q = (1/7, 1/7, 0), ×4, 25 cm⁻¹, 2.0 km/s, 3.5 ps, 0.8%. The modes nearest Γ also stand for the longer waves that the mesh misses, so their shares, and those of the lowest frequencies, depend on the mesh. The four-phonon rates are sampled at random, so the lifetime and share of a mode that is scattered mostly that way can be far off.", "It would be 26% higher without four-phonon scattering, the same with one isotope of each element, and 1% lower by relaxation times, which treat every collision as resisting the flow. Tunnelling between modes gives 49% of it, or 0.47 W/(m K), which is left out of the shares of the heat above. Our own correction for the longest sound waves, which phono3py's mesh samples poorly, gives 3% of the conductivity. In grains of 100 nm, whose walls scatter every phonon, it is 0.95 W/(m K), or 99% as much. That includes 0.47 W/(m K) of tunnelling, which was calculated again with the walls' scattering added to the modes' widths. Of the heat in those grains, tunnelling aside, half is carried below 162 cm⁻¹ and nine tenths below 401, and the lowest three branches carry 19%. With tunnelling, the conductivity within such a grain is 1.11 W/(m K) along a, 0.54 along b and 1.18 along c. Tunnelling isn't calculated again for the mean values without four-phonon scattering and with one isotope of each element, but is held at 0.47 W/(m K).", "By the fitted force constants, the lowest optical mode at Γ is 29 cm⁻¹, moving the atoms mostly along b, with 70% of its kinetic energy on Cs (64% on Cs2) and 30% on F (13% on F2); and the lowest mode of the waves that double the cell, at q = (1/2, 0, 1/2), is 35 cm⁻¹, moving the atoms mostly along b, with 79% of its kinetic energy on Cs (69% on Cs2 and 10% on Cs1) and 21% on F. Under 40 cm⁻¹ the fit can be off by tens of cm⁻¹, and can hide a weak instability. A mode can be low because its atoms are heavy, so these shares needn't show which atom is held most loosely.", "At 600 K its phonons are strongly damped. Heat then also shifts their frequencies, which is left out, and can change the value by a third or more.", "A separate calculation of its harmonic spectrum, by frozen waves, found no imaginary mode at its own wavevectors.", "The remaining notes are on the crystal's structure and ground state.", "The crystal's structure is within 0.1 Å of space group Pmmn.", "The crystal's relaxation began in space group Pmmn with 24 atoms in the primitive cell, and didn't keep that symmetry.", "The magnetic order is undecided, since the lowest states are too close to rank with confidence."]}, "run_times": {"this_property": ["Drawing of randomly displaced supercells: 3 s on 4 vCPUs (AMD EPYC).", "r²SCAN+U single point, 38 runs (spin-polarised): from 2.4 min (144 atoms, 4 k-points) to 25 min (192 atoms, 4 k-points) on 16 vCPUs (AMD EPYC), summing to 5.7 h.", "r²SCAN+U single point, 2 runs (240 atoms, 2×2×2 k-mesh, spin-polarised): 14 to 26 min each on 32 vCPUs (AMD EPYC).", "PBEsol+U single point, 2 runs (48 atoms, 16 k-points, spin-polarised): 14 to 19 s each on 16 vCPUs (AMD EPYC).", "PBEsol+U search for the lowest filling of the orbitals (48 atoms, 4 k-points, spin-polarised, light settings): 3.7 min on 4 vCPUs (AMD EPYC).", "PBEsol+U relaxation, 2 runs (48 atoms, spin-polarised): 48 s (16 k-points, 9 steps) and 58 s (60 k-points, 2 steps) on 16 vCPUs (AMD EPYC).", "PBEsol+U single point with band energies, 2 runs (48 atoms, 60 k-points, spin-polarised): 57 s (bands at 29 k-points) and 60 s (bands at 20 k-points) on 16 vCPUs (AMD EPYC).", "PBEsol+U DFPT permittivity and Born charges with their ground state (48 atoms, 18 k-points, further k-points of its own for the field's response, spin-polarised): 9.7 min on 16 vCPUs (AMD EPYC).", "phono3py and FourPhonon, phonon Boltzmann transport with three-phonon scattering and randomly sampled four-phonon processes, after a fit of force constants to given forces (24 atoms, 245 three-phonon q-points): 9.4 min on 16 vCPUs (AMD EPYC).", "Together these used 118 vCPU-hours."]}}